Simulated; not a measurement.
{"step": "Mo((CH3)3CN)2Cl2* + Al* → Mo((CH3)3CN)2Cl* + AlCl*", "face": "Mo(110)", "about": "Part of a network of reactions for the thermal atomic layer deposition of Mo on itself. The slab was cut from the crystal at rev-vdW-DF2's lattice (a = 3.149 Å), and is 6.7 Å thick, with its lowest 50% of atoms held. In rev-vdW-DF2's tests of this slab with Cl, CO and an adatom, a finer k-mesh than the energies' moved an energy of adsorption by up to 0.03 eV (1.5%), a wider cell (where the site was the same) by 0.02 eV (0.8%), and more held layers by 0.02 eV (0.9%), where the percentages are of those energies' mean size. ", "method": "Plane-wave PAW DFT in our DFT code. rev-vdW-DF2 made the structures and vibrations, from starts that learned potentials proposed, and r²SCAN+rVV10, optB88-vdW and RPBE are single points on those structures. optB88-vdW is close kin to rev-vdW-DF2, so their agreement shows little, and RPBE has no dispersion, so it binds large fragments too weakly. A star marks what is adsorbed. Each fragment is alone in its cell on a clean face, where a film that grows is crowded and rough. Energies are electronic, with no zero-point energy unless they say so. The slab is Mo100, with its lowest 50 atoms held, in a cell of 1.75 nm² by 25 Å, with a dipole correction. Its k-mesh is 2×2 shifted for structures and 3×3 for energies, which are extrapolated from a Gaussian smearing of 0.2 eV. Each energy had a search for lower electronic states. rev-vdW-DF2's also tested for a magnet, and the other methods have spin only where it found one. Wavenumbers are with the slab held still, so by the reduced mass the stretch of a bond to one of its atoms is too low, by up to about half where that atom is much the lighter. Reactants and products are each at their lowest found, and apart, from runs that aren't among those timed here. For a metal complex that any cycle doses, a whole silane, H2, O2, O3 and N2O, that is only among the forms in which it lands from the gas. Atoms count as bonded within 1.22 times the sum of their covalent radii plus 0.1 Å, and hollows of different stacking aren't told apart.", "search": "The learned potential PET-MAD began 18 scans and 40 guesses with the bonds half made, and refined the lowest, which it also tried at 24 other places. Another learned potential climbed from 32 copies of the lowest tops. A second search began from a low pose of Mo((CH3)3CN)2Cl2* that DFT had relaxed. DFT tried 2 of the lowest paths, and a lower one may exist. Moves between sites and conformers are taken to be faster than the step. One calculator jumped between all these structures, which is the likely cause of any warning on its trajectory's energy.", "known_errors": ["Against 15 barriers of small molecules on Ru, Rh, Ir and NiAl, derived from measurements (three are those of functionals that match molecular beams, one of them RPBE), the mean absolute error was 0.41 eV (46% of the mean size) in rev-vdW-DF2, 0.50 (55%) in r²SCAN+rVV10, 0.35 (39%) in optB88-vdW and 0.16 (18%) in RPBE. On average rev-vdW-DF2 put the 7 from the gas 0.56 eV (77%) too low, the 5 splittings on the surface 0.29 eV (31%) too low and the 3 recombinations 0.28 eV (22%) too high. In rev-vdW-DF2, 29 differences between them of over 0.2 eV (0.87 on average) were 58% off, and 86% had the right sign. So rev-vdW-DF2 missed our pass mark (0.2 eV and 25%, with differences under 50% off and 85% right in sign). RPBE met it. Trends between faces are barely tested. No measured case had a halogen, a precursor or a large ligand, or was on Mo or a silicide.", "In all 26 whole reactions that were checked against tabulated enthalpies (of metal halides, carbonyls and RuO₄), all four methods put the way from the gaseous precursor to the film too far uphill, by a mean 1.6 to 1.9 eV a molecule (47% to 57% of the mean size). Their spread doesn't show this error, and how it's shared among the steps is unknown.", "A random 162 steps were searched again on PET-MAD alone, about three times as hard and from another seed. In rev-vdW-DF2 its top was over 0.1 eV lower (about 14% of a typical barrier) in 24, and that much higher in 11. Only 10 of the lower ones were converged saddles that lead to the products, and those were at most 0.5 eV lower.", "As a test of the program alone, VASP made r²SCAN+rVV10 single points on the same structures for 1099 steps of smaller fragments without spin. Its barriers differed from our DFT code's by a mean 0.004 eV (0.6% of their mean size), and by at most 0.03."], "outcome": "The top is a saddle that was converged on DFT's forces, with a negative curvature along its mode. DFT relaxations from its two sides gave the structures before and after it. Those could stop at 0.05 eV/Å, so either may be a shelf and no true minimum. The Mo–Cl distance is already 3.12 Å in the minimum before this saddle, which is past what counts as a bond. ", "top_above_the_reactants_eV": {"rev-vdW-DF2": 0.55, "r²SCAN+rVV10": 0.58, "optB88-vdW": 0.66, "RPBE": 1.01, "range": "0.46 eV, 66% of their mean size (0.11 eV without RPBE)"}, "reaction_energy_eV": {"rev-vdW-DF2": 0.2, "r²SCAN+rVV10": 0.17, "optB88-vdW": 0.21, "RPBE": -0.18, "range": "0.39 eV, 205% of their mean size (0.04 eV without RPBE)", "signs": "differ, but only by RPBE's"}, "rates": {"about": "By transition-state theory, at kT/h over the highest in free energy of the top and the two sides, with no tunnelling, diffusion or count of equivalent paths. Where two fragments meet, a constant is per site, and is to be multiplied by both coverages. The adsorbate's atoms vibrate harmonically on a rigid slab, with imaginary modes and those under 50 cm⁻¹ raised to that, which understates the entropy of what is loosely bound.", "°C": [200, 300, 400], "forward": {"rev-vdW-DF2_zero_point_change_to_the_top_eV": -0.07, "rev-vdW-DF2_prefactor_over_the_top_at_300_°C_per_s": "2.5e+12", "log10_rate_constant_per_s": {"rev-vdW-DF2": [7.2, 8.2, 8.8], "r²SCAN+rVV10": [6.9, 7.9, 8.6], "optB88-vdW": [6.0, 7.2, 8.0], "RPBE": [2.3, 4.1, 5.4], "range": [4.9, 4.1, 3.4], "range_without_RPBE": [1.2, 1.0, 0.8]}}, "backward": {"rev-vdW-DF2_zero_point_change_to_the_top_eV": -0.03, "rev-vdW-DF2_prefactor_over_the_top_at_300_°C_per_s": "3.4e+11", "log10_rate_constant_per_s": {"rev-vdW-DF2": [8.2, 8.8, 9.2], "r²SCAN+rVV10": [7.6, 8.3, 8.8], "optB88-vdW": [7.1, 7.9, 8.4], "RPBE": [-0.8, 1.4, 2.9], "range": [9.0, 7.4, 6.3], "range_without_RPBE": [1.1, 0.9, 0.8]}}}, "in_rev-vdW-DF2": {"apart": {"Mo((CH3)3CN)2Cl2*": "Mo to 3 Mo; N to 1 Mo (×2); Cl to 3 Mo (×2)", "Al*": "Al to 4 Mo", "AlCl*": "Al to 4 Mo", "Mo((CH3)3CN)2Cl*": "Mo to 4 Mo; N to 1 Mo; N to 2 Mo; Cl to 2 Mo"}, "along_the_path": {"before": {"eV_against_the_top_on_the_structures_mesh": -0.26, "parting_Mo1–Cl30_Å": 3.12, "forming_Cl30–Al32_Å": 3.42, "bonded": "Mo to 4 Mo; N to 2 Mo; N to 3 Mo; Cl to 3 Mo; Cl to 2 Mo; Al to 4 Mo"}, "top": {"eV_against_the_top_on_the_structures_mesh": 0.0, "parting_Mo1–Cl30_Å": 3.97, "forming_Cl30–Al32_Å": 2.48, "bonded": "Mo to 4 Mo; N to 2 Mo; N to 3 Mo; Cl to 2 Mo (×2); Al to 4 Mo"}, "after": {"eV_against_the_top_on_the_structures_mesh": -0.05, "parting_Mo1–Cl30_Å": 3.78, "forming_Cl30–Al32_Å": 2.26, "bonded": "Mo to 4 Mo; N to 2 Mo; N to 3 Mo; Cl to 1 Mo; Cl to 2 Mo; Al to 4 Mo"}}, "at_the_top": {"bonds_to_the_slab_Å": {"Mo1–Mo(s)": [2.5, 2.51, 2.78, 3.0], "N15–Mo(s)": [2.08, 2.29], "N29–Mo(s)": [2.14, 2.27, 2.43], "Cl30–Mo(s)": [2.61, 2.9], "Cl31–Mo(s)": [2.62, 2.67], "Al32–Mo(s)": [2.54, 2.71, 2.95, 3.09]}, "own_bonds_Å": {"C2–C6": 1.53, "C6–C7": 1.54, "C6–C11": 1.53, "Mo1–N15": 2.07, "C6–N15": 1.51, "C16–C20": 1.54, "C20–C21": 1.53, "C20–C25": 1.53, "Mo1–N29": 2.12, "C20–N29": 1.51, "Mo1–Cl31": 2.59, "Cl30–Al32": 2.48}, "bader_charge_e": -1.85, "bader_charges_e": {"Mo1": 0.84, "C2": -0.08, "C6": 0.33, "C7": 0.01, "C11": 0.01, "N15": -1.18, "C16": -0.04, "C20": 0.32, "C21": -0.04, "C25": -0.0, "N29": -1.22, "Cl30": -0.76, "Cl31": -0.63, "Al32": 0.61}, "work_function_eV": {"clean": 4.84, "with_it": 3.72}, "d_band_centre_of_the_bonded_atoms_when_clean_eV": -0.2, "largest_move_of_a_slab_atom_Å": 0.26, "wavenumbers_cm-1": "53i 57 66 80 84 92 95 100 108 113 126 136 143 158 163 184 202 209 212 219 223 230 251 256 268 271 280 297 314 355 356 372 382 391 470 474 490 505 535 547 747 756 847 857 872 880 896 901 918 928 975 982 987 999 1125 1129 1185 1188 1198 1204 1283 1296 1327 1343 1359 1366 1389 1389 1408 1417 1419 1425 1430 1434 1439 1447 1463 1470 2643 2672 2795 2833 2886 2909 2919 2946 2949 2969 2981 2981 2986 2990 2992 3023 3028 3042", "structure_Å": "Mo1 0.00 0.00 1.91; C2 -4.24 0.81 2.68; H3 -4.08 1.83 2.26; H4 -4.86 0.17 2.00; H5 -4.86 0.94 3.58; C6 -2.90 0.15 2.99; C7 -2.19 1.04 4.02; H8 -2.79 1.10 4.94; H9 -1.19 0.65 4.30; H10 -2.05 2.06 3.63; C11 -3.15 -1.24 3.59; H12 -2.22 -1.70 3.93; H13 -3.61 -1.91 2.84; H14 -3.84 -1.16 4.45; N15 -2.06 0.05 1.74; C16 0.86 -1.60 4.02; H17 1.58 -0.81 3.70; H18 1.26 -1.98 4.97; H19 -0.13 -1.17 4.24; C20 0.77 -2.71 2.96; C21 2.14 -3.38 2.86; H22 2.09 -4.25 2.16; H23 2.93 -2.67 2.56; H24 2.44 -3.84 3.82; C25 -0.27 -3.76 3.37; H26 -0.25 -4.62 2.67; H27 -0.06 -4.14 4.38; H28 -1.29 -3.35 3.34; N29 0.42 -2.06 1.64; Cl30 3.93 0.34 2.40; Cl31 0.39 2.53 2.31; Al32 4.42 2.75 2.05; Mo(s) -1.17 -1.37 0.19; Mo(s) -1.98 1.29 0.07; Mo(s) 1.63 -1.29 0.06; Mo(s) 0.84 1.39 0.00; Mo(s) -0.13 -3.82 0.06; Mo(s) 4.42 -1.27 0.04; Mo(s) 3.48 1.27 -0.01; Mo(s) -0.18 3.89 0.08; Mo(s) 2.64 3.90 0.00; Mo(s) 5.37 3.92 0.02; Mo(s) 6.25 1.34 -0.01"}}, "notes": ["Whatever has over nine atoms other than H is in a wider cell than the rest. Each energy is taken against its own cell's clean slab."], "run_times": ["a search for a fragment's poses with the learned potential PET-MAD (131 atoms): 2,173 s on 16 vCPUs (AMD EPYC).", "a search for a step's saddles with the learned potential PET-MAD, 2 runs (132 atoms): 2,183 to 3,785 s each on 16 vCPUs (AMD EPYC).", "rev-vdW-DF2 search for a saddle and its ends in our DFT code, with the learned potential PET-MAD choosing the steps, 4 runs (132 atoms): 1,200 to 9,239 s each on 16 vCPUs (Intel Xeon).", "rev-vdW-DF2 relaxation of a slab in our DFT code (100 atoms): 112 s on 16 vCPUs (AMD EPYC).", "rev-vdW-DF2 single point on a slab in our DFT code, with a search for lower electronic states, 2 runs (100 atoms): 64 to 610 s each on 16 vCPUs (AMD EPYC).", "r²SCAN+rVV10 single point on a slab in our DFT code, with a search for lower electronic states, 2 runs (100 to 132 atoms): 253 to 383 s each on 16 vCPUs (AMD EPYC).", "optB88-vdW single point on a slab in our DFT code, with a search for lower electronic states, 2 runs (100 to 132 atoms): 78 to 123 s each on 16 vCPUs (AMD EPYC).", "RPBE single point on a slab in our DFT code, with a search for lower electronic states, 2 runs (100 to 132 atoms): 63 to 143 s each on 16 vCPUs (AMD EPYC, Intel Xeon).", "searches for saddles and their ends with a learned potential, and not DFT (132 atoms): 24 s on one shared H100.", "a run of our DFT code that needed more memory (132 atoms): 549 s on 16 vCPUs (Intel Xeon).", "rev-vdW-DF2 single point on a slab in our DFT code, with a search for lower electronic states (132 atoms): 265 s on 32 vCPUs (AMD EPYC).", "rev-vdW-DF2 force constants of an adsorbate by finite differences in our DFT code, 6 runs (132 atoms): 1,146 to 3,470 s each on 16 vCPUs (AMD EPYC, Intel Xeon)."]}